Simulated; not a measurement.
{"guest": "Zn", "face": "C54-TiSi₂(131)", "about": "Zn in place of Ti, from the face inwards. That bears on whether it gathers at the face of a growing film of TiSi2, or is buried in it. The face was cut from the crystal with a = 4.81, b = 8.27, c = 8.54 Å, with Si and Ti outermost.", "method": "Plane-wave PAW DFT in VASP 6.6.1, with its usual datasets at 450 eV. rev-vdW-DF2 made the structures, from the proposals of the learned potential PET-MAD. RPBE, BEEF-vdW and r²SCAN+rVV10 are single points on those, with all lengths scaled to each one's own lattice. The face is an ideal one, in a small cell with no other defect, and energies are electronic unless they say otherwise. The slab is Ti20Si40, 9.8 Å thick with its lowest 18 atoms held, in a cell of 0.74 nm² by 23.3 Å. Its k-mesh is 3×2 shifted for structures and 4×4 shifted for energies, which are extrapolated from a Gaussian smearing of 0.2 eV, and have a dipole correction. The slab's runs have no spin, and each state was tested for a magnet from one start in rev-vdW-DF2. Against rev-vdW-DF2's, lengths are +0.7% in RPBE, -0.1% in BEEF-vdW, -0.4% in r²SCAN+rVV10. The guest is counted from solid Zn, and the atom that it replaces from solid Ti, which needn't be in equilibrium with this compound.", "search": "One Ti atom was replaced in each of 4 of its planes. At each site, PET-MAD relaxed 32 starts up to 1.5 Å off the site, and DFT the lowest one or two that stayed within 2.4 Å of it and left the other atoms on theirs. Any structure in which whole planes of the film had slid was set aside, even if lower, since these values are for the unfaulted film. The guest may be lower between the atoms, on top of the face, or where a neighbour has filled the site, none of which is sought here, and nor is any barrier.", "known_errors": ["Our check against measurements, mostly quoted ones, had only lone atoms in pure metals, with no halogen and only two on a lattice site. It added the interstitials' zero-point energies. For the deepest H's energy against the enthalpy of solution in the bulk, in 14 cases (H), rev-vdW-DF2 was off by a mean 0.11 eV (24% of their mean size), and by 21% in the changes between them, which met our mark. The first figure is 42% in RPBE, 52% in BEEF-vdW and 23% in r²SCAN+rVV10. For the face's state against the deepest, beside the enthalpy of segregation, in 15 cases (C, S, Si and H), rev-vdW-DF2 was off by a mean 0.29 eV (23% of their mean size), and by 56% in the changes between them, which missed our mark. The first figure is 25% in RPBE, 25% in BEEF-vdW and 30% in r²SCAN+rVV10. Those on a lattice site were off by 0.70 eV (50%) and 0.75 eV (79%), against measurements that we had marked beforehand as weak.", "In random samples, the differences between a case's states and tops moved by a mean 0.01 eV (1% of their mean size) and at most 0.10 eV, in 174 cases, with two more k-points each way in rev-vdW-DF2. Lone atoms' formation energies then moved by a mean 0.01 eV (1% of their mean size) and at most 0.14 eV, in 171 cases. The Bader charges' grid wasn't tested.", "Our DFT code, a second code with its own datasets, differed on the energies between states and tops by a mean 0.02 eV (1% of their mean size) and at most 0.14 eV, in 122 cases, and in r²SCAN+rVV10 by a mean 0.02 eV (1% of their mean size) and at most 0.15 eV, in 122 cases. It didn't repeat the formation energies.", "On lattice sites, a larger slab moved those differences in rev-vdW-DF2 by a mean 0.11 eV (13% of their mean size) and at most 0.53 eV, in 18 cases, and the formation energies by a mean 0.09 eV (5% of their mean size) and at most 0.59 eV, in 20 cases.", "Between the atoms, a larger slab moved those differences in rev-vdW-DF2 by a mean 0.08 eV (4% of their mean size) and at most 0.37 eV, in 9 cases, and the formation energies by a mean 0.05 eV (4% of their mean size) and at most 0.20 eV, in 9 cases.", "With three times the starts, on the same potential, 1 of 119 states and 1 of 15 tops were new or over 0.05 eV lower."], "sites": [{"site_under_the_outermost_atoms_Å": 0.0, "the_guest_lies": "in the site", "formation_energy_eV": {"rev-vdW-DF2": 1.0, "RPBE": 1.04, "BEEF-vdW": 1.07, "r²SCAN+rVV10": 1.15, "range": "0.15 eV, 14% of their mean size", "signs": "agree"}, "energy_over_that_at_4.6_Å_eV": {"rev-vdW-DF2": -2.12, "RPBE": -1.97, "BEEF-vdW": -2.08, "r²SCAN+rVV10": -2.16, "range": "0.19 eV, 9% of their mean size", "signs": "agree"}, "in_rev-vdW-DF2": {"move_off_the_site_Å": 0.3, "height_over_the_clean_face's_outermost_atoms_Å": -0.34, "nearest_neighbours_Å": {"Si": [2.52, 2.56, 2.62, 2.63, 2.65, 2.82, 3.07], "Ti": [2.89, 3.03]}, "bader_charge_e": 0.06, "largest_move_of_a_film_atom_Å": 0.2, "it_and_its_neighbours_Å": "Zn 0.00 0.00 -0.34; Si 0.72 2.40 -0.63; Si -1.47 -2.09 -0.60; Si -1.39 0.61 -2.47; Si 1.57 0.57 -2.37; Si 1.62 -2.10 -0.48; Si -2.78 0.03 0.09; Ti 0.10 -1.48 -2.82; Ti -1.94 2.31 -0.59; Si 3.04 0.01 0.07"}}, {"site_under_the_outermost_atoms_Å": 0.6, "the_guest_lies": "in the site", "formation_energy_eV": {"rev-vdW-DF2": 2.25, "RPBE": 2.23, "BEEF-vdW": 2.26, "r²SCAN+rVV10": 2.5, "range": "0.27 eV, 12% of their mean size", "signs": "agree"}, "energy_over_that_at_4.6_Å_eV": {"rev-vdW-DF2": -0.87, "RPBE": -0.78, "BEEF-vdW": -0.89, "r²SCAN+rVV10": -0.81, "range": "0.11 eV, 13% of their mean size", "signs": "agree"}, "in_rev-vdW-DF2": {"move_off_the_site_Å": 0.29, "height_over_the_clean_face's_outermost_atoms_Å": -0.63, "nearest_neighbours_Å": {"Si": [2.55, 2.61, 2.67, 2.72, 2.75, 2.79, 2.79, 2.85], "Ti": [2.93]}, "bader_charge_e": 0.13, "largest_move_of_a_film_atom_Å": 0.35, "it_and_its_neighbours_Å": "Zn 0.00 0.00 -0.63; Si -0.46 -2.44 -0.07; Si 1.60 1.94 0.05; Si -1.48 2.10 0.10; Si 0.76 -1.99 -2.32; Si -1.33 0.43 -3.00; Si -2.78 -0.25 -0.56; Si 1.56 0.43 -2.91; Si 2.84 -0.20 -0.64; Ti 0.11 2.46 -2.21"}}, {"site_under_the_outermost_atoms_Å": 2.8, "the_guest_lies": "in the site", "formation_energy_eV": {"rev-vdW-DF2": 3.3, "RPBE": 3.21, "BEEF-vdW": 3.38, "r²SCAN+rVV10": 3.55, "range": "0.34 eV, 10% of their mean size", "signs": "agree"}, "energy_over_that_at_4.6_Å_eV": {"rev-vdW-DF2": 0.18, "RPBE": 0.2, "BEEF-vdW": 0.23, "r²SCAN+rVV10": 0.24, "range": "0.06 eV, 28% of their mean size", "signs": "agree"}, "in_rev-vdW-DF2": {"move_off_the_site_Å": 0.08, "height_over_the_clean_face's_outermost_atoms_Å": -2.9, "nearest_neighbours_Å": {"Si": [2.58, 2.6, 2.63, 2.66, 2.79, 2.83, 2.84, 2.88, 3.04], "Ti": [3.14, 3.15]}, "bader_charge_e": 0.17, "largest_move_of_a_film_atom_Å": 0.45, "it_and_its_neighbours_Å": "Zn 0.00 0.00 -2.90; Si 0.65 -1.74 -4.69; Si -1.46 2.08 -2.34; Si -0.68 -2.41 -2.10; Si 1.47 2.08 -2.13; Si 1.41 0.71 -5.20; Si 2.83 0.00 -2.86; Si -2.84 -0.02 -2.82; Si -1.47 0.69 -5.27; Si 1.53 -0.69 -0.36; Ti 2.01 -2.34 -2.30; Ti -0.02 1.42 -0.09"}}, {"site_under_the_outermost_atoms_Å": 4.6, "the_guest_lies": "in the site", "formation_energy_eV": {"rev-vdW-DF2": 3.12, "RPBE": 3.01, "BEEF-vdW": 3.15, "r²SCAN+rVV10": 3.31, "range": "0.30 eV, 10% of their mean size", "signs": "agree"}, "in_rev-vdW-DF2": {"move_off_the_site_Å": 0.05, "height_over_the_clean_face's_outermost_atoms_Å": -4.56, "nearest_neighbours_Å": {"Si": [2.6, 2.6, 2.6, 2.61, 2.83, 2.84, 2.86, 2.9, 2.97, 3.04]}, "bader_charge_e": 0.17, "largest_move_of_a_film_atom_Å": 0.23, "it_and_its_neighbours_Å": "Zn 0.00 0.00 -4.56; Si -0.66 1.76 -2.76; Si 1.43 -2.10 -5.10; Si 0.67 2.42 -5.25; Si -1.42 -2.08 -5.22; Si -2.83 0.03 -4.57; Si 2.84 0.03 -4.55; Si -1.45 -0.73 -2.20; Si 1.44 0.62 -7.00; Si -1.47 0.66 -7.05; Si 1.52 -0.69 -2.02"}}], "run_times": ["rev-vdW-DF2 single points on a crystal at several volumes in VASP, 3 runs (2 to 6 atoms): 471 to 784 s each on 16 vCPUs (AMD EPYC).", "RPBE single points on a crystal at several volumes in VASP, 3 runs (2 to 6 atoms): 47 to 281 s each on 16 vCPUs (AMD EPYC).", "BEEF-vdW single points on a crystal at several volumes in VASP, 3 runs (2 to 6 atoms): 263 to 917 s each on 16 vCPUs (AMD EPYC, Intel Xeon).", "r²SCAN+rVV10 single points on a crystal at several volumes in VASP, 3 runs (2 to 6 atoms): 160 to 1,004 s each on 16 vCPUs (AMD EPYC).", "a search with the learned potential PET-MAD, 5 runs (60 atoms): 41 to 58 s each on 16 vCPUs (AMD EPYC, Intel Xeon).", "rev-vdW-DF2 relaxation of a slab in VASP, with the learned potential PET-MAD choosing the steps, 6 runs (60 atoms): 890 to 1,725 s each on 16 vCPUs (AMD EPYC, Intel Xeon).", "rev-vdW-DF2 single point on a slab in VASP, with Bader's charges by critic2, 5 runs (60 atoms): 597 to 3,371 s each on 16 vCPUs (AMD EPYC, Intel Xeon).", "RPBE, BEEF-vdW and r²SCAN+rVV10 single points on a slab in VASP, 5 runs (60 atoms): 4,953 to 8,374 s each on 16 vCPUs (AMD EPYC, Intel Xeon).", "rev-vdW-DF2 test for spin in VASP, 5 runs (60 atoms): 960 to 3,166 s each on 16 vCPUs (AMD EPYC, Intel Xeon)."]}